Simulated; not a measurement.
{"formula": "La2Au7Al12", "space_group": "P-3", "property": "electric field gradients and quadrupole couplings", "method": {"name": "r²SCAN", "program": "dft", "known_error": "These runs use's own PAW data, which differ from the ground state's."}, "notes": ["The gradients are for atoms at rest. Vzz is the tensor's principal value of largest size. A coupling is the size of eQVzz/h, for the isotope's tabulated quadrupole moment Q (Stone, IAEA, INDC(NDS)-0833, 2021). A site's number counts its element's sites in the structure's order.", "Spin–orbit coupling is left out, which can move the gradients at and beside Au. In our tests it moved some heavy elements' by next to nothing, and Bi's in Bi₂Se₃ by over half."], "caution": "Some of these results are doubtful; see the notes after them.", "values": {"sites": {"La": {"Vzz_1e21_V_per_m2": -8.88, "asymmetry": 0.0, "isotope": "139La", "quadrupole_coupling_size_MHz": 44.2, "highest_NQR_line_MHz": 9.47}, "Au1": {"Vzz_1e21_V_per_m2": 30.6, "asymmetry": 0.0, "Vzz_axis": "along c", "isotope": "197Au", "quadrupole_coupling_size_MHz": 405, "highest_NQR_line_MHz": 203}, "Au2": {"Vzz_1e21_V_per_m2": -3.46, "asymmetry": 0.54, "Vzz_axis": "at 61° to its shortest bond (to Al)", "isotope": "197Au", "quadrupole_coupling_size_MHz": 45.8, "highest_NQR_line_MHz": 24.0}, "Al1": {"Vzz_1e21_V_per_m2": -0.91, "asymmetry": 0.64, "isotope": "27Al", "quadrupole_coupling_size_MHz": 3.21, "highest_NQR_line_MHz": 0.902}, "Al2": {"Vzz_1e21_V_per_m2": 1.45, "asymmetry": 0.38, "isotope": "27Al", "quadrupole_coupling_size_MHz": 5.16, "highest_NQR_line_MHz": 1.51}}}, "structure": {"cell": {"a": 10.456, "c": 4.172}, "sites": [["La", "2d", "1/3", "2/3", 0.2376], ["Au", "1a", 0, 0, 0], ["Au", "6g", 0.1109, 0.4069, 0.7342], ["Al", "6g", 0.0552, 0.623, 0.7531], ["Al", "6g", 0.1199, 0.8529, 0.2336]], "relaxed_in": "r²SCAN", "starting_structure": "a calculated one from the Alexandria database"}, "ground_state": {"method": "r²SCAN", "program": "dft", "energy_above_hull_meV_per_atom": 61, "magnetic_order": "none"}, "notes_on_the_results": {"notes": ["At Au2, a coarser mesh of k-points changes the gradient by 16%.", "By Löwdin's projections in the DFT code, Au1's d orbitals hold 9.56 electrons, and dxy + dx²−y² − (dxz + dyz)/2 − dz² is −0.10, with z along the axis of Vzz; Au2's d orbitals hold 9.51 electrons, and dxy + dx²−y² − (dxz + dyz)/2 − dz² is +0.01, with z along the axis of Vzz. These counts move charge from anions to cations, so they compare only between sites with like neighbours, and to about 0.03 electron. A positive imbalance makes Vzz more positive, but uneven p orbitals, which aren't counted, often outweigh it.", "The gradient at Au1 and Au2 is less sure than the known error says. Those of linear gold(I) were 11 to 38% too small, and those of square-planar gold(III) up to 1.9 mm/s off, most of all where the measured one is near zero.", "At La, Al1 and Al2, a coarser mesh of k-points may change the gradient by up to a quarter, or by 0.04 × 10²¹ V/m² where it is small."]}, "run_times": {"this_property": ["r²SCAN single point with electric field gradients (21 atoms, 468 k-points): 4.1 min on 4 vCPUs (Intel Xeon).", "r²SCAN single point with electric field gradients on a coarser k-mesh as a check (21 atoms, 300 k-points): 90 s on 4 vCPUs (Intel Xeon).", "r²SCAN single point (21 atoms, 300 k-points): 15 s on 16 vCPUs (AMD EPYC).", "Together these used 26 vCPU-minutes."]}}